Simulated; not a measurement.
{"formula": "Ba2ICl3", "space_group": "P-4m2", "property": "band gap", "method": {"name": "HSE06, without phonons or spin–orbit coupling, but for the values that name the coupling", "program": "dft"}, "notes": ["The change that spin–orbit coupling makes to the gap is from HSE06 made self-consistent with it."], "structure": {"cell": {"a": 5.344, "c": 7.579}, "sites": [["Ba", "2g", 0, 0.5, 0.2703], ["I", "1a", 0, 0, 0], ["Cl", "1b", 0.5, 0.5, 0], ["Cl", "1c", 0.5, 0.5, 0.5], ["Cl", "1d", 0, 0, 0.5]], "relaxed_in": "r²SCAN+rVV10", "starting_structure": "a calculated one from the Open Quantum Materials Database"}, "values": {"band_gap_eV": 5.5, "gap_type": "direct", "valence_top_at": "M", "conduction_bottom_at": "M", "least_direct_gap_eV": 5.5, "band_gap_with_spin_orbit_eV": 5.29, "least_direct_gap_with_spin_orbit_eV": 5.29}, "ground_state": {"method": "r²SCAN+rVV10", "program": "dft", "energy_above_hull_meV_per_atom": 106, "band_gap_eV": 4.72, "band_gap_with_spin_orbit_eV": 4.54, "magnetic_order": "none"}, "notes_on_the_results": {"notes": ["The conduction bands are as low at Γ, to within 0.01 eV."], "on_the_method": {"known_error": "In our tests on ten ionic halides to which it gave 4 to 6 eV, HSE06 was 1.1 to 2.6 eV narrower than the measured band gap."}}, "run_times": {"this_property": ["HSE06 single point (6 atoms, 32 k-points): 9 s on 16 vCPUs (Intel Xeon).", "HSE06 single point with band energies (6 atoms, 3×3×3 k-mesh, bands at 1 k-point): 12 s on 16 vCPUs (Intel Xeon).", "HSE06+SOC single point with band energies (6 atoms, 3×3×3 k-mesh, bands at 1 k-point): 57 s on 16 vCPUs (Intel Xeon).", "Together these used 21 vCPU-minutes."]}}